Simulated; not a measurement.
{"formula": "CuAlO2", "space_group": "R-3m", "property": "surface energy and band edges", "of": {"face": "(0 1 -1 2)", "termination": "O, with CuAl at 0.52 Å beneath it as cut"}, "method": {"name": "r²SCAN on a slab, with HSE06 for the band edges that are marked so", "program": "dft", "known_error": "In our tests on ten faces, ionisation energies were on average 0.4 eV off in HSE06 and 0.8 in r²SCAN, and up to 1.1 and 1.7 too low (MgO), and seven faces' affinities 0.3 and 0.4 eV off on average, and up to 0.9 and 1.2; the surface energy is untested."}, "notes": ["The band edges are the crystal's own, and leave out the face's states in the gap.", "The cut breaks 12.0 Al–O (1.90 Å) and 12.0 Cu–Cu (2.84 Å) bonds per nm², for the two new faces together.", "The Cu–Cu pairs were taken for bonds by their distances alone. Here those atoms are at most weakly bonded to each other, so those pairs are better read as contacts.", "The slab is bare and stoichiometric. A learned potential (PET-OMat) chose its cut and starting positions, from which r²SCAN relaxed it, with its middle held. A reconstruction may have been missed.", "The remaining notes are on the crystal's structure and ground state.", "r²SCAN puts Cu's and Ag's filled d levels too high, so such a compound's gap is typically 0.8 to 1.5 eV too narrow, and can close."], "values": {"surface_energy_J_per_m2": 1.09, "ionisation_energy_eV": 5.03, "electron_affinity_eV": 2.78, "ionisation_energy_hse06_eV": 5.76, "electron_affinity_hse06_eV": 2.28, "gap_at_face_eV": 1.98, "filled_surface_states_above_valence_top_eV": 0.26, "tensile_surface_stress_averaged_over_directions_N_per_m": 1.5, "outer_atoms_move_out_from_slab_middle_A": {"O": -0.04}}, "structure": {"cell": {"a": 2.845, "c": 16.943}, "sites": [["Cu", "3a", 0, 0, 0], ["Al", "3b", 0, 0, 0.5], ["O", "6c", 0, 0, 0.1098]], "relaxed_in": "r²SCAN", "starting_structure": "a calculated one from the Materials Project", "slab": {"atoms": 40, "thickness_A": 23.7, "surface_cell": {"a": 2.84, "b": 5.88, "gamma": 90.0}}}, "ground_state": {"method": "r²SCAN", "program": "dft", "energy_above_hull_meV_per_atom": 0, "magnetic_order": "none"}, "run_times": {"this_property": ["The learned potential PET-OMat, first guess at the structure, which DFT may not use (4 atoms): 8 s on 4 vCPUs (AMD EPYC).", "The learned potential PET-OMat, screening and relaxations of candidate slabs, 3 runs (at most 128 atoms): from 31 s (1 face) to 3.2 min (12 faces) on 16 vCPUs, summing to 4.4 min.", "r²SCAN relaxation in a fixed cell, 6 runs (cell with vacuum): from 25 s (28 atoms, 12 k-points, 4 steps) to 1.8 min (44 atoms, 24 k-points, 4 steps) on 16 vCPUs, summing to 5.8 min.", "r²SCAN single point, 8 runs: from 4 s (4 atoms, 352 k-points) to 35 s (28 atoms, 32 k-points, cell with vacuum) on 4 vCPUs (AMD EPYC), summing to 2.2 min.", "r²SCAN single point, 4 runs (cell with vacuum): from 21 s (28 atoms, 40 k-points) to 49 s (40 atoms, 32 k-points) on 16 vCPUs, summing to 2.5 min.", "r²SCAN single point with band energies, 3 runs (cell with vacuum): from 66 s (40 atoms, 32 k-points, bands at 43 k-points) to 1.8 min (44 atoms, 40 k-points, bands at 34 k-points) on 16 vCPUs (Intel Xeon), summing to 4.4 min.", "r²SCAN single point with band energies (4 atoms, 256 k-points, bands at 1 k-point): 3 s on 4 vCPUs (AMD EPYC).", "HSE06 single point with band energies (4 atoms, 256 k-points, bands at 5 k-points): 17 s on 16 vCPUs (Intel Xeon).", "HSE06 single point, 3 runs (cell with vacuum): from 2.1 min (28 atoms, 15 k-points) to 2.5 min (32 atoms, 9 k-points) on 16 vCPUs, summing to 6.9 min.", "Together these used 6.6 vCPU-hours.", "These runs were for 3 cuts of its faces together."]}}